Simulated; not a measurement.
{"material": "amorphous Ti₀.₇Sr₀.₃O₁.₂₄N₀.₃₁ on 4H-SiC", "family": "amorphous insulators on GaN and silicon carbide", "design": {"channel": "4H-SiC", "host": "Ti", "guest": "Sr", "share": 0.3, "nitrogen": 0.2}, "what": "one cell of amorphous Ti₀.₇Sr₀.₃O₁.₂₄N₀.₃₁", "formula": "Sr12Ti28N12O50", "method": "Quenched from the melt with the learned potential PET-MAD, which also gave the vibrations, and relaxed with its cell in r²SCAN (our DFT code). The gap with vibrations is from one snapshot, so its difference from the gap at rest is noisy. A gap is at Γ. It passes over one filled level for every 20 anions, and up to as many empty ones that are spread over fewer than ten atoms. The optical permittivity is from r²SCAN in VASP.", "check_against_measurements": {"summary": "Barriers for holes were compared with 18 photoemission values from three groups, mostly of simple oxides on GaN. A change of insulator within one group's values was 0.63 eV off, against 1.03 eV for predicting no change, but among the metal oxides alone it was hardly better than predicting no change. Barriers for electrons failed the same check (1.6 eV off, no better than no change), and oxynitrides, the interface's own dipole and the other properties are unchecked.", "properties": {"barrier for holes": {"bar": "missed, with an error in a change of 0.63 eV, where 0.5 was allowed and predicting no change gives 1.03", "least_change_taken_as_resolved": "0.65 eV"}}, "failed": {"barrier for electrons": "an error in a change of 1.63 eV, against a bar of 0.50 and 1.60 for predicting no change"}}, "known_limit": "Against 12 measured cases on GaN and SiC, ten of this method's conduction edges were within about 0.8 eV, as often high as low. MgO's was about 3 eV too low, and that of an oxide of Al and Ti 1.5 eV too high. So a change in the barrier for electrons between insulators was no better than predicting none.", "caveats": ["By our own rule, a cell is partly crystallised if its cations' strongest Bragg peak is over half a perfect crystal's. Glassy ones have 0.15 to 0.4 of it, and some lie between.", "The hybrid's gaps of these glasses can miss those of real films by about 2 eV either way. Silica's is 9.9 eV against a measured 8.9 (Afanas'ev and Stesmans, 2000), and MgO's barriers on GaN are 2.3 eV for holes and 0.1 for electrons, against a measured 1.2 and 2.8 (Supardan and colleagues, 2019)."], "quench_ps": 13.8, "partly_crystallised": false, "gap_ev": {"r2scan": 2.827, "hse06": 3.84, "dielectric_dependent_pbe0": 4.432, "dielectric_dependent_pbe0_with_vibrations": 4.367}, "cations": {"Sr": {"anions_around": 6.667, "median_bond_angstrom": 2.608}, "Ti": {"anions_around": 5.25, "median_bond_angstrom": 1.939}}, "largest_force_left_ev_angstrom": 0.046, "structure_from_learned_potential": {"lattice_angstrom": [[11.491, 0.0, 0.0], [0.0, 11.491, 0.0], [0.0, 0.0, 11.491]], "sites_fractional": [["Sr", 0.9309, 0.9725, 0.2502], ["Sr", 0.0902, 0.3966, 0.97], ["O", 0.8922, 0.129, 0.9694], ["Ti", 0.3237, 0.4706, 0.1448], ["Ti", 0.5918, 0.5679, 0.0542], ["O", 0.6485, 0.7157, 0.7735], ["O", 0.6365, 0.0596, 0.6152], ["Ti", 0.0333, 0.0307, 0.7002], ["O", 0.6907, 0.7449, 0.4461], ["O", 0.1403, 0.7882, 0.2348], ["Sr", 0.3682, 0.6485, 0.5228], ["N", 0.6942, 0.1331, 0.8625], ["O", 0.7762, 0.9826, 0.1124], ["Ti", 0.0387, 0.0686, 0.9614], ["Ti", 0.0718, 0.275, 0.6254], ["Ti", 0.7794, 0.8193, 0.061], ["Ti", 0.4616, 0.9224, 0.2834], ["Ti", 0.1378, 0.5215, 0.6978], ["O", 0.1142, 0.6989, 0.7295], ["N", 0.9823, 0.1282, 0.5441], ["Sr", 0.2031, 0.4348, 0.3895], ["O", 0.5615, 0.5901, 0.6159], ["O", 0.7482, 0.8551, 0.6335], ["O", 0.5691, 0.0898, 0.0447], ["N", 0.1899, 0.3479, 0.7082], ["Ti", 0.6453, 0.9506, 0.5066], ["O", 0.2201, 0.8122, 0.5211], ["N", 0.9958, 0.8836, 0.6284], ["Sr", 0.5181, 0.2717, 0.9219], ["O", 0.5483, 0.8001, 0.2447], ["Ti", 0.1736, 0.8635, 0.3649], ["Ti", 0.2597, 0.1975, 0.8227], ["N", 0.9878, 0.415, 0.6023], ["Ti", 0.3574, 0.3852, 0.6833], ["Ti", 0.6795, 0.7091, 0.2822], ["O", 0.5401, 0.0024, 0.3984], ["O", 0.8463, 0.0504, 0.7158], ["O", 0.3921, 0.9842, 0.1509], ["N", 0.8068, 0.7721, 0.2235], ["Ti", 0.7289, 0.1095, 0.03], ["Ti", 0.8868, 0.8469, 0.5215], ["O", 0.906, 0.7465, 0.0134], ["O", 0.7388, 0.2634, 0.0945], ["O", 0.4154, 0.8346, 0.9686], ["Ti", 0.8017, 0.3903, 0.0144], ["O", 0.145, 0.192, 0.9539], ["O", 0.321, 0.3518, 0.8964], ["O", 0.7512, 0.226, 0.4474], ["O", 0.0082, 0.8436, 0.4083], ["O", 0.5225, 0.8365, 0.5776], ["Ti", 0.8416, 0.192, 0.8124], ["O", 0.6814, 0.485, 0.9498], ["Ti", 0.6019, 0.5511, 0.7835], ["Ti", 0.6997, 0.9862, 0.7855], ["O", 0.0328, 0.9586, 0.8464], ["O", 0.9141, 0.4495, 0.102], ["Ti", 0.5535, 0.7721, 0.9036], ["O", 0.3893, 0.2222, 0.715], ["N", 0.2499, 0.5559, 0.0232], ["Sr", 0.9162, 0.7593, 0.808], ["O", 0.0081, 0.1938, 0.7622], ["O", 0.7987, 0.2727, 0.6709], ["O", 0.9937, 0.1877, 0.293], ["O", 0.237, 0.3468, 0.1859], ["O", 0.925, 0.6825, 0.5514], ["O", 0.7984, 0.9833, 0.4559], ["O", 0.1471, 0.5842, 0.542], ["Sr", 0.3164, 0.7483, 0.1335], ["Ti", 0.0924, 0.7423, 0.5859], ["Ti", 0.0779, 0.1429, 0.413], ["Ti", 0.3497, 0.5161, 0.9016], ["O", 0.0072, 0.5196, 0.8066], ["N", 0.2969, 0.5408, 0.7459], ["O", 0.5192, 0.4163, 0.7572], ["O", 0.3837, 0.4234, 0.536], ["N", 0.872, 0.3463, 0.8814], ["O", 0.7579, 0.5167, 0.7214], ["O", 0.1619, 0.2563, 0.4815], ["O", 0.1915, 0.082, 0.7078], ["O", 0.7601, 0.8946, 0.8953], ["Ti", 0.6356, 0.7319, 0.604], ["Sr", 0.2339, 0.1348, 0.1493], ["Sr", 0.638, 0.3836, 0.5574], ["Ti", 0.8861, 0.4308, 0.7407], ["N", 0.6381, 0.7308, 0.0349], ["O", 0.7893, 0.4835, 0.4503], ["O", 0.0004, 0.5035, 0.349], ["O", 0.3417, 0.8438, 0.3415], ["N", 0.4944, 0.6144, 0.9012], ["O", 0.168, 0.0232, 0.3458], ["Sr", 0.4041, 0.0116, 0.675], ["Sr", 0.8464, 0.3424, 0.2907], ["N", 0.3557, 0.0959, 0.9119], ["O", 0.6533, 0.5625, 0.2045], ["Sr", 0.9846, 0.6468, 0.1832], ["Ti", 0.8149, 0.1421, 0.5563], ["Ti", 0.9305, 0.5289, 0.4857], ["Ti", 0.4499, 0.9952, 0.9857], ["O", 0.4681, 0.4542, 0.0658], ["O", 0.3283, 0.5662, 0.2679], ["O", 0.5429, 0.9406, 0.8301], ["O", 0.0734, 0.0081, 0.0949]]}, "structure_after_r2scan": {"lattice_angstrom": [[11.503, 0.024, -0.186], [0.024, 11.491, 0.001], [-0.186, 0.001, 11.518]], "sites_fractional": [["Sr", 0.9346, 0.9736, 0.2462], ["Sr", 0.0912, 0.3971, 0.9795], ["O", 0.8954, 0.1289, 0.9694], ["Ti", 0.3282, 0.4754, 0.1537], ["Ti", 0.5944, 0.5692, 0.0529], ["O", 0.6339, 0.7182, 0.7691], ["O", 0.6359, 0.0573, 0.6124], ["Ti", 0.0364, 0.0298, 0.7002], ["O", 0.6913, 0.7516, 0.4438], ["O", 0.1321, 0.786, 0.2372], ["Sr", 0.3714, 0.6515, 0.4932], ["N", 0.697, 0.1293, 0.8585], ["O", 0.7776, 0.9809, 0.1094], ["Ti", 0.0434, 0.0721, 0.9611], ["Ti", 0.0697, 0.2733, 0.6303], ["Ti", 0.7814, 0.8182, 0.0581], ["Ti", 0.4599, 0.9207, 0.2788], ["Ti", 0.1373, 0.5204, 0.7006], ["O", 0.1183, 0.6969, 0.7294], ["N", 0.9777, 0.1278, 0.5456], ["Sr", 0.1985, 0.4314, 0.3911], ["O", 0.5618, 0.5902, 0.6072], ["O", 0.7508, 0.8507, 0.6367], ["O", 0.5723, 0.0905, 0.0393], ["N", 0.1908, 0.3461, 0.7108], ["Ti", 0.6412, 0.9495, 0.5017], ["O", 0.2199, 0.8061, 0.5167], ["N", 0.9991, 0.8826, 0.629], ["Sr", 0.5237, 0.2693, 0.9157], ["O", 0.5421, 0.7953, 0.2403], ["Ti", 0.1699, 0.8638, 0.3659], ["Ti", 0.2612, 0.2036, 0.824], ["N", 0.9849, 0.4149, 0.6078], ["Ti", 0.3586, 0.3872, 0.6827], ["Ti", 0.6795, 0.712, 0.2801], ["O", 0.5414, 0.0057, 0.3885], ["O", 0.8479, 0.0492, 0.7158], ["O", 0.3933, 0.9874, 0.1467], ["N", 0.8049, 0.7765, 0.2232], ["Ti", 0.7324, 0.108, 0.0259], ["Ti", 0.8862, 0.8469, 0.5217], ["O", 0.9084, 0.7424, 0.0181], ["O", 0.7403, 0.2619, 0.0908], ["O", 0.4119, 0.834, 0.9673], ["Ti", 0.8039, 0.3881, 0.0138], ["O", 0.1518, 0.1931, 0.9568], ["O", 0.3257, 0.349, 0.9027], ["O", 0.7451, 0.227, 0.4475], ["O", 0.0056, 0.8476, 0.4095], ["O", 0.5218, 0.8388, 0.5691], ["Ti", 0.8416, 0.1904, 0.8101], ["O", 0.6819, 0.4831, 0.9523], ["Ti", 0.6008, 0.5532, 0.7782], ["Ti", 0.7037, 0.9802, 0.7823], ["O", 0.0411, 0.9597, 0.8483], ["O", 0.9162, 0.4472, 0.1047], ["Ti", 0.5452, 0.7697, 0.902], ["O", 0.3908, 0.2251, 0.7183], ["N", 0.2505, 0.5555, 0.0294], ["Sr", 0.9317, 0.7639, 0.8147], ["O", 0.0092, 0.1918, 0.7649], ["O", 0.7968, 0.2729, 0.6715], ["O", 0.9874, 0.1898, 0.2959], ["O", 0.2428, 0.3497, 0.1899], ["O", 0.9278, 0.6821, 0.5479], ["O", 0.796, 0.9826, 0.4591], ["O", 0.1457, 0.5804, 0.5438], ["Sr", 0.3007, 0.7553, 0.1259], ["Ti", 0.094, 0.7386, 0.585], ["Ti", 0.0723, 0.1429, 0.4169], ["Ti", 0.3507, 0.5135, 0.9098], ["O", 0.0104, 0.5202, 0.8105], ["N", 0.295, 0.5351, 0.7544], ["O", 0.5214, 0.4161, 0.7511], ["O", 0.3768, 0.425, 0.5355], ["N", 0.8745, 0.345, 0.8822], ["O", 0.7567, 0.5206, 0.7265], ["O", 0.156, 0.2568, 0.4859], ["O", 0.1903, 0.0859, 0.7037], ["O", 0.7705, 0.8927, 0.8922], ["Ti", 0.6348, 0.733, 0.6006], ["Sr", 0.2385, 0.1371, 0.1551], ["Sr", 0.6363, 0.3832, 0.5566], ["Ti", 0.8864, 0.4335, 0.7452], ["N", 0.6397, 0.7322, 0.0302], ["O", 0.7856, 0.4841, 0.4529], ["O", 0.9947, 0.497, 0.3533], ["O", 0.3376, 0.8473, 0.3362], ["N", 0.4943, 0.6099, 0.9005], ["O", 0.1625, 0.0245, 0.3482], ["Sr", 0.4045, 0.0147, 0.6801], ["Sr", 0.8386, 0.3423, 0.2926], ["N", 0.3589, 0.0936, 0.9041], ["O", 0.659, 0.5652, 0.2045], ["Sr", 0.9778, 0.6432, 0.1914], ["Ti", 0.81, 0.14, 0.5556], ["Ti", 0.9284, 0.5264, 0.4887], ["Ti", 0.4524, 0.9945, 0.9829], ["O", 0.4684, 0.46, 0.0732], ["O", 0.3287, 0.5708, 0.278], ["O", 0.5461, 0.9374, 0.8319], ["O", 0.0792, 0.0117, 0.096]]}, "run_times": ["r²SCAN and HSE06 on the channel's crystal in our DFT code (8 atoms): 8 s on 16 vCPUs (Intel Xeon).", "melt, quench and vibrations of the glass with PET-MAD, 6 runs (102 atoms): 1,636 to 1,842 s each on 4 vCPUs (AMD EPYC).", "r²SCAN relaxation of the glass in our DFT code, 6 runs (102 atoms): 152 to 692 s each on 16 vCPUs (AMD EPYC, Intel Xeon).", "levels of the glass in our DFT code, once with HSE06 and twice with dielectric-dependent PBE0, 6 runs (102 atoms): 375 to 669 s each on 16 vCPUs (Intel Xeon).", "melt and quench of the insulator on the channel with PET-MAD, 10 runs (281 atoms): 1,233 to 2,043 s each on 16 vCPUs (AMD EPYC).", "r²SCAN relaxation of the stack in our DFT code, 10 runs (377 atoms): 285 to 644 s each on 16 vCPUs (AMD EPYC, Intel Xeon)."]}